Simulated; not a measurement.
{"formula": "EuSn3", "space_group": "Pm-3m", "property": "Mössbauer parameters", "of": {"nucleus": "151Eu"}, "method": {"name": "r²SCAN", "program": "dft", "known_error": "In our tests its isomer shifts missed 26 measured ones by 1.3 mm/s on average, of a range of 14."}, "notes": ["The parameters are for atoms at rest. Velocities are for the γ ray of 21.54 keV. The coupling is eQVzz, for the ground level's tabulated quadrupole moment Q of +903 mb (Stone, IAEA, INDC(NDS)-0833, 2021).", "The isomer shift is against EuF₃, from the density at the nucleus by a straight line that is fitted to the measured shifts of 26 sites. It spreads the shifts of Eu(II) about half as widely again as they are measured. For Eu(III) it has held only in oxides and a fluoride. Beside Cl and Br, r²SCAN left that ion partly divalent, and its shift 4 mm/s too low. We haven't compared this nucleus's calculated couplings with measured ones.", "Spin–orbit coupling is left out, which can move the gradients at and beside Eu and Sn. In our tests it moved some heavy elements' by next to nothing, and Bi's in Bi₂Se₃ by over half.", "The gradients are those of the magnetic state, whose order, uneven filling of the orbitals or slight distortion can give a site a gradient or an asymmetry that the structure's symmetry forbids.", "In a metal, Eu that is really trivalent or of intermediate valence can come out too nearly divalent, with a shift that is several mm/s too low.", "The remaining notes are on the crystal's structure and ground state.", "r²SCAN puts Eu's filled 4f levels too high, which narrows the gap of a compound of divalent Eu or closes it, and its volume can be 5% too small.", "r²SCAN can choose the wrong magnetic order in a metal."], "caution": "Some of these results are doubtful; see the notes after them.", "structure": {"cell": {"a": 4.756}, "sites": [["Eu", "1a", 0, 0, 0], ["Sn", "3c", 0, 0.5, 0.5]], "relaxed_in": "r²SCAN", "starting_structure": "a calculated one from the Materials Project"}, "values": {"sites": {"Eu": {"isomer_shift_mm_per_s": -9.2, "quadrupole_coupling_mm_per_s": -0.16}}}, "ground_state": {"method": "r²SCAN", "program": "dft", "energy_above_hull_meV_per_atom": 0, "magnetic_order": "antiferromagnetic"}, "notes_on_the_results": {"notes": ["At Eu, a coarser mesh of k-points changes the quadrupole coupling by 0.10 mm/s.", "So its gradient, in 10²¹ V/m², isn't given as a value: Vzz = −0.130 along ⟨100⟩ and η = 0.", "No hyperfine field is given, since in our tests at Eu and Gd its contact part was 3 to 8 times the whole measured field.", "The structure's symmetry would allow no gradient at Eu, but the magnetic order, or a distortion too slight to be shown, breaks that symmetry.", "The remaining notes are on the crystal's structure and ground state.", "Learned potentials relaxed some other structures of this formula and put them higher, and DFT didn't calculate them, so one may still be lower."]}, "run_times": {"this_property": ["r²SCAN single point with electric field gradients, 2 runs (8 atoms, spin-polarised): 11 s (968 k-points) and 28 s (1,728 k-points) on 16 vCPUs (AMD EPYC)."]}}